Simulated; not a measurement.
{"formula": "ZrF4", "space_group": "Ccce", "property": "band gap", "method": {"name": "HSE06, without phonons or spin–orbit coupling, but for the values that name the coupling", "program": "dft"}, "notes": ["HSE06's band edges were sought on its k-mesh, at points where the ground state's bands lie at or near their edges, and where its own levels pointed to a narrower gap. So a place that symmetry doesn't fix is usually taken from those bands, and is only rough.", "Coordinates of k are in the reciprocal axes of the conventional cell."], "caution": "The crystal's structure or ground state is in some doubt; see the notes after the results.", "values": {"band_gap_eV": 7.87, "gap_type": "direct", "valence_top_at": "near k = (0, 0.55, 0)", "conduction_bottom_at": "near k = (0, 0.55, 0)", "least_direct_gap_eV": 7.87, "band_gap_with_spin_orbit_eV": 7.84}, "structure": {"origin_choice": 2, "cell": {"a": 4.972, "b": 9.733, "c": 4.953}, "sites": [["Zr", "4a", 0, 0.25, 0.25], ["F", "16i", 0.1815, 0.1382, 0.5659]], "relaxed_in": "r²SCAN+rVV10", "starting_structure": "a calculated one from the Open Quantum Materials Database"}, "ground_state": {"method": "r²SCAN+rVV10", "program": "dft", "energy_above_hull_meV_per_atom": 78, "band_gap_eV": 6.26, "magnetic_order": "none"}, "notes_on_the_results": {"notes": ["The valence bands are as high at the zone-boundary point k = (0, 1, 0), to within 0.01 eV.", "The gap with spin–orbit coupling is HSE06's, less the 0.03 eV that the coupling takes from the gap in r²SCAN on this structure.", "The remaining notes are on the crystal's structure and ground state.", "The crystal's relaxation moved far from the starting structure.", "The crystal's relaxation began in space group P2/c with 10 atoms in the primitive cell, and ended within 0.03 Å of the higher symmetry of space group Ccce.", "The crystal lies 78 meV per atom above another structure of this formula, a measured one (COD 2019609) in space group P2_1/c."], "on_the_method": {"known_error": "In our tests on 19 halides to which it gave over 6 eV, HSE06 was 2 eV narrower than the measured gap on average."}}, "run_times": {"this_property": ["HSE06 single point with band energies (10 atoms, 48 k-points, bands at 6 k-points): 8 s on 16 vCPUs (Intel Xeon).", "r²SCAN single point, 2 runs (10 atoms): 8 s (72 k-points) and 12 s (300 k-points) on 4 vCPUs (Intel Xeon).", "r²SCAN single point with band energies (10 atoms, 72 k-points, bands at 181 k-points): 10 s on 16 vCPUs (Intel Xeon).", "r²SCAN single point with band energies (10 atoms, 72 k-points, bands at 36 k-points): 11 s on 4 vCPUs (Intel Xeon).", "r²SCAN+SOC single point with band energies (10 atoms, 72 k-points, with a search for the band edges over many further k-points): 12 s on 16 vCPUs (Intel Xeon).", "Together these used 10 vCPU-minutes.", "Of these, the runs added for a study of the band edges with spin–orbit coupling (methods run: r²SCAN, r²SCAN+SOC) used 7.9 vCPU-minutes.", "A calculation may also rest on runs that weren't added for it."]}}